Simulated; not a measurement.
{"formula": "Cs2CO3", "space_group": "P2_1/c", "property": "relaxed structure and ground state", "method": {"name": "rVV10", "program": "VASP 6.6.1", "in_general": "The crystal is relaxed with density functional theory in VASP, a plane-wave PAW code, using rVV10, a nonlocal van der Waals functional, with spin. DFT starts from a learned potential's guess (PET-MAD or PET-OMat) where that lies near the starting structure, and from the starting structure too where the guess goes far. A few collinear magnetic orders are tried wherever a moment survives, and the relaxation keeps the starting symmetry unless such an order lowers it. All this is at 0 K, for perfectly ordered crystals, without zero-point energy, spin–orbit coupling or a Hubbard U. VASP gives the energies, forces and stresses, and our own optimiser moves the atoms and the cell, with the stress corrected for the finite cutoff."}, "structure": {"cell": {"a": 6.177, "b": 10.481, "c": 7.748, "beta": 97.69}, "sites": [["Cs", "4e", 0.2388, 0.221, 0.4767], ["Cs", "4e", 0.2574, 0.5829, 0.3061], ["C", "4e", 0.2561, 0.5806, 0.7415], ["O", "4e", 0.1055, 0.6268, 0.8269], ["O", "4e", 0.2386, 0.0356, 0.1788], ["O", "4e", 0.4251, 0.6499, 0.7156]], "relaxed_in": "rVV10", "starting_structure": "a calculated one from the Materials Project", "before_relaxation": {"space_group": "P2_1/c", "cell": {"a": 6.166, "b": 10.399, "c": 7.989, "beta": 97.02}, "sites": [["Cs", "4e", 0.2385, 0.2163, 0.4773], ["Cs", "4e", 0.2582, 0.5834, 0.3183], ["C", "4e", 0.2542, 0.5803, 0.7367], ["O", "4e", 0.0982, 0.6262, 0.8141], ["O", "4e", 0.2415, 0.0364, 0.1774], ["O", "4e", 0.4234, 0.6504, 0.7154]]}}, "values": {"volume_Å3_per_atom": 20.71, "density_g_per_cm3": 4.35, "formation_energy_eV_per_atom": -1.876, "band_gap_eV": 3.26, "least_direct_gap_eV": 3.26, "magnetic_order": "none"}, "notes_on_the_results": {"notes": ["Relaxed Cs₂CO₃: space group P2_1/c, 24 atoms in the primitive cell, 20.71 Å³ per atom, 4.35 g/cm³", "Neighbours: Cs1 has 6 O at 2.95 to 3.36 Å [CsO₆ octahedron, uneven bonds, angles 80 to 112°; 1 more O at 3.88 Å]. Cs2 has 9 O (8 at 3.10 to 3.28 and 1 at 3.73 Å) and 4 C at 3.37 to 3.58 Å [1 more O at 4.29 Å]. C has 3 O (1 at 1.30 and 2 at 1.31 Å) and 1 Cs at 3.37 Å. O1 has 1 C at 1.30 Å and 5 Cs at 2.95 to 3.73 Å. O2 has 1 C at 1.31 Å and 5 Cs at 2.99 to 3.16 Å. O3 has 1 C at 1.31 Å and 5 Cs at 3.03 to 3.28 Å. The shortest Cs–Cs distance is 3.81 Å.", "DFT ends in this structure both from the starting structure and from a learned potential's guess.", "Formation energy: −1.876 eV per atom, from bcc Cs (space group Im-3m), graphite (space group P6_3/mmc) and O₂ molecules.", "Magnetism: no moments survive from a start with parallel spins.", "Band gap (rVV10): 3.26 eV, direct, at Γ. The valence bands are as high at a point near k = (0.11, 0, −0.27), to within 0.01 eV. Here k is in the reciprocal axes of the conventional cell."]}, "run_times": {"this_calculation": ["The learned potential PET-MAD, first guess at the structure, which DFT may not use (24 atoms): 13 s on 4 vCPUs (Intel Xeon).", "VASP, rVV10 single point, 3 runs (24 atoms): from 79 s (12 k-points, spin-polarised, light settings) to 3.0 min (40 k-points) on 32 vCPUs (Intel Xeon), summing to 5.9 min.", "The learned potential PET-OMat, finite-difference Hessian to precondition DFT's relaxation, 3 runs (24 atoms): 9 to 16 s each on 4 vCPUs, summing to 38 s.", "VASP, rVV10 relaxation, 3 runs (24 atoms): from 3.0 min (12 k-points, 3 steps) to 11 min (12 k-points, 13 steps) on 32 vCPUs (AMD EPYC), summing to 20 min.", "VASP, rVV10 single point with band energies (24 atoms, 24 k-points, bands at 91 k-points): 6.8 min on 32 vCPUs (AMD EPYC).", "Together these used 17 vCPU-hours."]}}